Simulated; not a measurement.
{"formula": "BiAsO4", "space_group": "I4_1/amd", "property": "refractive index and optical absorption", "method": {"name": "r²SCAN by independent particles, moved to HSE06's gap, without excitons, local fields, phonons or spin–orbit coupling", "program": "dft", "known_error": "In our tests on 54 crystals with direct gaps over 1.2 eV, it missed the refractive index measured below the gap by 3% on average, while Abbe numbers were about a quarter too high, and absorption near the edge was often only half the measured."}, "notes": ["The onsets share the error of HSE06's gap. In our tests on 56 compounds of Tl, Pb or Bi, HSE06 without spin–orbit coupling missed the measured gap by 0.5 eV on average, and was usually too wide.", "Coordinates of k are in the reciprocal axes of the conventional cell.", "The remaining notes are on the crystal's structure and ground state.", "With spin–orbit coupling a gap in r²SCAN is usually too narrow, so it needn't be nearer the real one than the gap without."], "caution": "Some of these results are doubtful; see the notes after them.", "values": {"refractive_index_at_long_wavelengths": 2.05, "electronic_permittivity": 4.2, "refractive_index_at_589_nm": 2.1, "refractive_index_at_589_nm_by_polarisation": {"across c": 2.07, "along c": 2.16}, "birefringence_at_long_wavelengths": 0.086, "birefringence_at_589_nm": 0.086, "abbe_number": 27, "onset_of_direct_absorption_at_1_per_μm_eV": 4.93, "onset_above_band_gap_eV": 0.06, "onset_of_direct_absorption_at_10_per_μm_eV": 4.96, "direct_absorption_at_589_nm_per_μm": 0, "efficiency_of_an_ideal_solar_cell_0.5_μm_thick_by_direct_absorption_percent": 0.0}, "measured": ["Measured on BiAsO4 (tetrarooseveltite, scheelite type, I41/a): refractive index 2.2 (at 589 nm, mean index).", "Measured on BiAsO4 (β, I41/a): refractive index 2.2 (at 589 nm, only one index listed)."], "structure": {"origin_choice": 2, "cell": {"a": 7.276, "c": 6.454}, "sites": [["Bi", "4a", 0, 0.75, 0.125], ["As", "4b", 0, 0.25, 0.375], ["O", "16h", 0, 0.0721, 0.2056]], "relaxed_in": "r²SCAN", "starting_structure": "a calculated one from the Alexandria database"}, "ground_state": {"method": "r²SCAN", "program": "dft", "energy_above_hull_meV_per_atom": 17, "magnetic_order": "none"}, "notes_on_the_results": {"notes": ["Every transition is moved up by 0.82 eV, which makes the least direct gap 4.93 eV, as in HSE06. The band gap in HSE06 is 4.86 eV, and without phonons nothing is absorbed between the two.", "The transition across r²SCAN's least direct gap, at a point near k = (0.52, 0.46, 0.48), is allowed: its Kane energy 2|p|²/m is 2.86 eV, as a mean over polarisations (2.8 across c and 2.9 along c). That is summed over the 2 transitions within about 0.03 eV of the lowest. Another strong transition lies only 0.09 eV higher, and isn't counted.", "Up to 12 eV, the mean ε₂, smoothed by 0.1 eV, has peaks of 4.1 at 5.4 eV, 5.8 at 6.5 eV and 4.9 at 7.3 eV.", "Spin–orbit coupling, which is left out, narrows the least direct gap by 0.86 eV, and may move the onsets by as much.", "The remaining notes are on the crystal's structure and ground state.", "The crystal lies 17 meV per atom above another structure of this formula, a measured one (COD 9011234) in space group P2_1/c.", "Without spin–orbit coupling, a wide gap in r²SCAN of an oxide of Bi is typically within about 10% of the measured edge of absorption."]}, "run_times": {"this_property": ["HSE06 single point with band energies (12 atoms, 3×3×3 k-mesh, bands at 7 k-points): 15 s on 16 vCPUs (AMD EPYC).", "r²SCAN single point with independent-particle optics (12 atoms, 5×5×5 k-mesh, 91 bands, k·p interpolation between the k-points): 29 s on 4 vCPUs (AMD EPYC).", "r²SCAN single point with independent-particle optics (12 atoms, 5×5×5 k-mesh, 1 k-point for the optics, 22 empty bands): 10 s on 4 vCPUs (AMD EPYC).", "Together these used 6.6 vCPU-minutes."]}}